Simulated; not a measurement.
{"formula": "Sr3Zn3Al2", "space_group": "Cmcm", "property": "optical response and colour of a metal", "method": {"name": "r²SCAN", "program": "dft", "known_error": "In our tests on 21 metals, its reflectance near 633 nm missed the measured one by 4 percentage points in the median, but by 19 to 28 in copper, TiN and AuAl₂, and in an earlier test by 38 in VN."}, "notes": ["The spectrum is that of independent particles, without local fields or spin–orbit coupling. The free electrons' damping isn't calculated, but taken as 0.1 eV. The transitions between bands are smeared by 0.1 eV, and their lifetimes, which would smooth peaks and dips, are left out.", "A reflectance is a flat surface's at normal incidence, and the colour is that of its mirror reflection in daylight. They and ε are means over polarisations. The film is free-standing and has that mean ε, and the sunlight is AM1.5G. The sphere is far smaller than the wavelength, and a value for a range is a mean over photon energy.", "The lowest plasmon is taken as the first energy at which ε₁ rises through zero with an ε₂ under 2, or under 5 if that zero is sharp. The strongest peak of energy loss can lie far higher. Over 8 eV ε₁ often grazes zero, so the plasmon can be many eV wide, and another zero could have counted. Its energy hasn't been tested against measurement."], "structure": {"cell": {"a": 4.716, "b": 11.301, "c": 15.605}, "sites": [["Sr", "4c", 0, 0.1002, 0.25], ["Sr", "8f", 0, 0.4029, 0.1031], ["Zn", "4c", 0, 0.7952, 0.25], ["Zn", "8f", 0, 0.1185, 0.0378], ["Al", "8f", 0, 0.3001, 0.5976]], "relaxed_in": "r²SCAN", "starting_structure": "a calculated one from the Alexandria database"}, "values": {"unscreened_plasma_energy_of_free_electrons_eV": 3.02, "least_unscreened_plasma_energy_over_polarisations_eV": 2.14, "polarisation_of_plasmon_and_onset": "along a", "lowest_plasmon_eV": 11.0, "interband_onset_eV": null, "reflectance_percent": {"450 nm": 54, "550 nm": 57, "633 nm": 60, "650 nm": 60}, "permittivity_at_633_nm": {"ε1": -5.1, "ε2": 18}, "interband_ε2": {"0.5 eV": 65, "0.75 eV": 37, "1 eV": 29, "1.25 eV": 27, "1.5 eV": 22, "2 eV": 17, "3 eV": 9.4, "5 eV": 3.6}, "plasmonic_quality_−ε1/ε2_at_633_nm": 0.28, "colour_CIELAB": {"L*": 80, "a*": 1, "b*": 3, "C*": 3}, "sunlight_absorbed_by_an_opaque_piece_percent": 40, "daylight_through_a_10_nm_film_percent": 28, "width_of_hyperbolic_range_eV": 0.0, "absorption_of_a_small_sphere_in_water_um2_per_um3": {"400 to 700 nm": 21, "700 to 1350 nm": 5.6}, "mean_interband_ε2_from_800_to_2500_nm": 32}, "ground_state": {"method": "r²SCAN", "program": "dft", "energy_above_hull_meV_per_atom": 19, "magnetic_order": "none"}, "notes_on_the_results": {"notes": ["The free electrons' plasma energy is 3.02 eV (3.6 along a, 2.1 along b and 3.2 along c). The plasmon is given for light polarised along a, where the crystal conducts best. That polarisation's ε₁ first rises through zero at 1.08 eV, but with an ε₂ of 24 that is too damped to count as a plasmon. The lowest zero that is sharp, or has little loss, is the plasmon at 11.00 eV.", "For light polarised along a, the ε₂ of the transitions between bands is already over 1 at 0.3 eV, the lowest energy that is looked at, so no onset is given. A clear window, in which it stays under 1 just above the plasmon, is looked for only where the plasmon lies under 5 eV.", "At 633 nm, depending on the polarisation, it reflects 55% along a, 60% along b and 64% along c, a contrast of 10 points by the unrounded values.", "The absorption of a small sphere of it in water has no strong, clear peak between 0.5 and 5 eV, but rises to 139 μm² per μm³ by 5 eV. The sphere's plasmon needs ε₁ near −3.5 and a small ε₂.", "From 0.3 eV, the lowest energy that is looked at, to 1.92 eV, ε₁ is negative for one polarisation and positive for another. But to count as hyperbolic it has to be larger in size than ε₂ in both, and no such range is 0.05 eV wide. Within that stretch it comes nearest at 0.96 eV, where ε is −6.3 + 22i along a, 14 + 28i along b and −21 + 40i along c."]}, "run_times": {"this_property": ["r²SCAN single point with independent-particle optics (16 atoms, 160 k-points, 40-point k-mesh for the optics, 218 bands, k·p interpolation between the k-points): 59 s on 16 vCPUs (AMD EPYC)."]}}